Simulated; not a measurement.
{"formula": "Sr3In2P4", "space_group": "Pnnm", "property": "Raman spectrum", "method": {"name": "harmonic modes at Γ, from force constants by displacements in r²SCAN+rVV10, and Born charges and Raman tensors by perturbation theory in r²SCAN, with Placzek's formula for a powder's areas at 532 nm and 300 K, off resonance", "program": "The DFT code, with our own scripts for the modes, their symmetries and their areas", "known_error": "In our tests on 40 insulators, half of 110 measured Raman lines were met within 1.4%, and nine in ten within 7%; the line of largest area was the one that is measured strongest in 8 of 10 crystals (whose spectra we took from memory), and no efficiency was set against a measured one."}, "notes": ["Strongest means of largest area. Widths aren't calculated, and a narrow line may stand taller.", "Only a few kinds of bond are examined in naming a mode's motion, so it may also stretch others."], "caution": "Some of these results are doubtful; see the notes after them.", "values": {"lines_allowed_by_symmetry": 24, "strongest_line_cm-1": 309, "strongest_line_percent_of_area": 20, "strongest_line_efficiency_1e-9_per_cm_per_sr": 1200, "total_efficiency_1e-9_per_cm_per_sr": 6200, "lines": [{"frequency_cm-1": 56, "symmetry": "Ag", "area_percent_of_strongest": 1, "kinetic_energy_and_motion": "Sr 90%"}, {"frequency_cm-1": 59, "symmetry": "B2g", "area_percent_of_strongest": 2, "kinetic_energy_and_motion": "In 59%, Sr 29%"}, {"frequency_cm-1": 73, "symmetry": "B3g", "area_percent_of_strongest": 4, "kinetic_energy_and_motion": "In 88%"}, {"frequency_cm-1": 88, "symmetry": "Ag", "area_percent_of_strongest": 44, "kinetic_energy_and_motion": "In 46%, Sr 37%, P 17%"}, {"frequency_cm-1": 91, "symmetry": "B1g", "area_percent_of_strongest": "<1", "kinetic_energy_and_motion": "Sr 75%, In 22%"}, {"frequency_cm-1": 99, "symmetry": "B2g", "area_percent_of_strongest": 2, "kinetic_energy_and_motion": "Sr 62%, In 33%"}, {"frequency_cm-1": 101, "symmetry": "B3g", "area_percent_of_strongest": 13, "kinetic_energy_and_motion": "Sr 89%"}, {"frequency_cm-1": 107, "symmetry": "B1g", "area_percent_of_strongest": "<1", "kinetic_energy_and_motion": "In 71%, P 21%"}, {"frequency_cm-1": 109, "symmetry": "Ag", "area_percent_of_strongest": 34, "kinetic_energy_and_motion": "In 75%"}, {"frequency_cm-1": 117, "symmetry": "B1g", "area_percent_of_strongest": "<1", "kinetic_energy_and_motion": "Sr 50%, In 41%"}, {"frequency_cm-1": 135, "symmetry": "B1g", "area_percent_of_strongest": "<1", "kinetic_energy_and_motion": "Sr 52%, In 31%, P 16%"}, {"frequency_cm-1": 143, "symmetry": "Ag", "area_percent_of_strongest": 88, "kinetic_energy_and_motion": "Sr 53%, In 32%"}, {"frequency_cm-1": 170, "symmetry": "Ag", "area_percent_of_strongest": 18, "kinetic_energy_and_motion": "P 77%, In 16%"}, {"frequency_cm-1": 176, "symmetry": "B1g", "area_percent_of_strongest": "<1", "kinetic_energy_and_motion": "P 81%"}, {"frequency_cm-1": 212, "symmetry": "B2g", "area_percent_of_strongest": 24, "kinetic_energy_and_motion": "P 94%"}, {"frequency_cm-1": 212, "symmetry": "B3g", "area_percent_of_strongest": 34, "kinetic_energy_and_motion": "P 93%"}, {"frequency_cm-1": 253, "symmetry": "B2g", "area_percent_of_strongest": 11, "kinetic_energy_and_motion": "P 89%; stretches In–P"}, {"frequency_cm-1": 255, "symmetry": "B3g", "area_percent_of_strongest": 8, "kinetic_energy_and_motion": "P 90%; stretches In–P"}, {"frequency_cm-1": 258, "symmetry": "Ag", "area_percent_of_strongest": 7, "kinetic_energy_and_motion": "P 83%, In 17%; stretches In–P"}, {"frequency_cm-1": 279, "symmetry": "B1g", "area_percent_of_strongest": 14, "kinetic_energy_and_motion": "P 86%; stretches In–P"}, {"frequency_cm-1": 294, "symmetry": "Ag", "area_percent_of_strongest": 85, "kinetic_energy_and_motion": "P 96%; stretches In–P"}, {"frequency_cm-1": 302, "symmetry": "B1g", "area_percent_of_strongest": "<1", "kinetic_energy_and_motion": "P 91%; stretches In–P"}, {"frequency_cm-1": 309, "symmetry": "Ag", "area_percent_of_strongest": 100, "kinetic_energy_and_motion": "P 93%; stretches In–P"}, {"frequency_cm-1": 310, "symmetry": "B1g", "area_percent_of_strongest": 3, "kinetic_energy_and_motion": "P 91%; stretches In–P"}], "optical_modes_by_where_symmetry_allows_them": {"Raman": "8Ag + 8B1g + 4B2g + 4B3g", "infrared": "4B1u + 9B2u + 9B3u", "neither Raman nor infrared": "5Au"}, "mean_electronic_permittivity": 8.45}, "structure": {"cell": {"a": 6.849, "b": 16.289, "c": 4.297}, "sites": [["Sr", "2a", 0, 0, 0], ["Sr", "4g", 0.2883, 0.1985, 0], ["In", "4g", 0.1341, 0.4146, 0], ["P", "4g", 0.2388, 0.5676, 0], ["P", "4g", 0.2453, 0.8339, 0]], "relaxed_in": "r²SCAN+rVV10", "starting_structure": "a calculated one from the Materials Project"}, "ground_state": {"method": "r²SCAN+rVV10", "program": "dft", "energy_above_hull_meV_per_atom": 0, "magnetic_order": "none"}, "notes_on_the_results": {"notes": ["The line at 143 cm⁻¹ is 88% as strong as the strongest, so a small error could make them change places.", "In the vibration at 309 cm⁻¹, with the largest move of an atom taken as 0.1 Å, the first-order changes of length include −0.01 to +0.11 Å for In–P (2.57 to 2.65 Å long, and changing most at 2.57) and −0.07 to +0.03 Å for Sr–P (3.01 to 3.24 Å long, and changing most at 3.01).", "For the three strongest lines, the sites with at least 15% of the kinetic energy are: P1 (91%) in the Ag line at 309 cm⁻¹; Sr2 (53%) and In (32%) in the Ag line at 143 cm⁻¹; P1 (82%) in the Ag line at 294 cm⁻¹. An element's sites are numbered in the structure's order.", "With a least direct gap of only 0.98 eV in r²SCAN+rVV10, the Raman strengths are rough, and in our test a gap of 1.2 eV gave ZnO the wrong strongest line. They grow fast as a gap narrows, so any error in the gap shows in them, and a laser of 2.33 eV that is near the real gap, or above it, gives other strengths, by resonance.", "A separate calculation of its harmonic spectrum, by frozen waves, found no imaginary mode at its own wavevectors.", "The remaining notes are on the crystal's structure and ground state.", "Learned potentials relaxed some other structures of this formula and put them higher, and DFT didn't calculate them, so one may still be lower.", "At its size, the gap in r²SCAN+rVV10 is typically 20 to 40% too narrow, by our tests, and can be under half the real one."]}, "run_times": {"this_property": ["r²SCAN+rVV10 finite-difference Γ-point phonons with their ground state (18 atoms, 48 k-points): 2.0 min on 16 vCPUs (AMD EPYC).", "r²SCAN DFPT permittivity and Born charges with their ground state (18 atoms, 48 k-points, 234-point k-mesh for the density and further k-points of its own for the field's response): 2.6 min on 16 vCPUs (AMD EPYC).", "r²SCAN DFPT Raman tensors and χ⁽²⁾ with their ground state (18 atoms, 48 k-points, 234-point k-mesh for the density and further k-points of its own for the field's response): 14 min on 16 vCPUs (AMD EPYC).", "Together these used 4.8 vCPU-hours."]}}